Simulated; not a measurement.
{"formula": "Y4O4Se3", "space_group": "Amm2", "property": "large polarons", "method": {"name": "r²SCAN, by Fröhlich's model and Feynman's solution of it, from the band masses, the Born charges and the vibrations at Γ", "program": "dft", "known_error": "In our tests on six simple semiconductors and halides, the electrons' coupling lay within 20% of the value that follows from measurements in five (listed by Devreese, arXiv:cond-mat/0004497) and was half of it in CuCl (whose measured phonon we took from memory), and holes, edges of d or f bands and compounds of Pb, Bi or Po weren't tested."}, "notes": ["Spin–orbit coupling is left out. Where an edge is made of the levels of Se, other than s levels, it can change that carrier's mass severalfold, and the other values change with the mass.", "Masses are in electron masses, at the polar phonons' energy from each band edge, and α is the Fröhlich coupling. The model leaves out short-range forces, which can trap a carrier whatever its α.", "Here k is in the reciprocal vectors of the cell that is given.", "The remaining notes are on the crystal's structure and ground state.", "The gap in r²SCAN is typically 20 to 30% too narrow, by our tests."], "values": {"electron_frohlich_coupling": 1.34, "electron_polaron_binding_meV": 52, "electron_polaron_mass_m_e": 0.31, "hole_frohlich_coupling": 1.72, "hole_polaron_binding_meV": 63, "hole_polaron_mass_m_e": 0.99, "mean_longitudinal_polar_phonon_meV": 35}, "structure": {"cell": {"a": 8.306, "b": 3.843, "c": 12.414}, "sites": [["Y", "2a", 0, 0, 0], ["Y", "2b", 0.5, 0, 0.016], ["Y", "4c", 0.2378, 0, 0.676], ["O", "2a", 0, 0, 0.5861], ["O", "2b", 0.5, 0, 0.6126], ["O", "4c", 0.2451, 0, 0.0816], ["Se", "2a", 0, 0, 0.3105], ["Se", "4c", 0.3521, 0, 0.3504]], "relaxed_in": "r²SCAN", "starting_structure": "a calculated one from the Alexandria database"}, "ground_state": {"method": "r²SCAN", "program": "dft", "energy_above_hull_meV_per_atom": 1, "magnetic_order": "none"}, "notes_on_the_results": {"notes": ["ε∞ is 7.73 and ε₀ is 23.4, and 1/ε∞ − 1/ε₀, as a mean over directions, is 0.0936. The longitudinal polar modes that screen most lie between 14 and 67 meV. One mean stands for them only roughly.", "Electrons, at the zone-boundary point k = (0.5, 0, 0): the conductivity mass is 0.21, and α uses ⟨√m⟩² = 0.40. Summed over the polar modes, α is 1.34, and with a mean phonon of 38 meV the length √(ħ/2mω) is 15.7 Å. The polaron is bound by 52.3 meV, and its mass is 0.31. With the band's anisotropy, the coupling is taken to add to the polaron's mass as α = 2.13 would in a round band. By direction and band, the masses run from about 0.074 to 2.6 or more, so one mass stands for them only roughly. Another valley at a point near k = (0.5, 0.01, 0.58), 0.07 eV further from the gap, is left out.", "Holes, at the zone-boundary point k = (0.5, 0, 0): the conductivity mass is 0.65, and α uses ⟨√m⟩² = 0.78. Summed over the polar modes, α is 1.72, and with a mean phonon of 35 meV the length √(ħ/2mω) is 11.7 Å. The polaron is bound by 62.6 meV, and its mass is 0.99. With the band's anisotropy, the coupling is taken to add to the polaron's mass as α = 2.17 would in a round band. By direction and band, the masses run from about 0.32 to 2.7 or more, so one mass stands for them only roughly. Another valley at a point near k = (0.5, 0.53, 0.11), 0.13 eV further from the gap, is left out."]}, "run_times": {"this_property": ["r²SCAN DFPT Γ-point phonons, permittivity and Born charges with their ground state (11 atoms, 96 k-points, 768-point k-mesh for the density and further k-points of its own for the field's response): 6.4 min on 16 vCPUs (Intel Xeon).", "r²SCAN single point with band energies, 6 runs (11 atoms, 48 k-points): from 10 s (bands at 5 k-points) to 50 s (bands at 56 k-points) on 4 vCPUs (Intel Xeon), summing to 1.9 min.", "Together these used 1.8 vCPU-hours."]}}